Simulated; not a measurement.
{"formula": "Ca3Pd4Bi2As2", "space_group": "P-3m1", "property": "optical response and colour of a metal", "method": {"name": "r²SCAN", "program": "dft", "known_error": "In our tests on 21 metals, its reflectance near 633 nm missed the measured one by 4 percentage points in the median, but by 19 to 28 in copper, TiN and AuAl₂, and in an earlier test by 38 in VN."}, "notes": ["The spectrum is that of independent particles, without local fields or spin–orbit coupling. The free electrons' damping isn't calculated, but taken as 0.1 eV. The transitions between bands are smeared by 0.1 eV, and their lifetimes, which would smooth peaks and dips, are left out.", "A reflectance is a flat surface's at normal incidence, and the colour is that of its mirror reflection in daylight. They and ε are means over polarisations. The film is free-standing and has that mean ε, and the sunlight is AM1.5G. The sphere is far smaller than the wavelength, and a value for a range is a mean over photon energy. The dip is the lowest clear local minimum from 390 to 750 nm, and its place is only rough.", "The lowest plasmon is taken as the first energy at which ε₁ rises through zero with an ε₂ under 2, or under 5 if that zero is sharp. The strongest peak of energy loss can lie far higher. Over 8 eV ε₁ often grazes zero, so the plasmon can be many eV wide, and another zero could have counted. Its energy hasn't been tested against measurement."], "structure": {"cell": {"a": 4.572, "c": 13.316}, "sites": [["Ca", "1a", 0, 0, 0], ["Ca", "2c", 0, 0, 0.2583], ["Pd", "2d", "1/3", "2/3", 0.1342], ["Pd", "2d", "1/3", "2/3", 0.6373], ["Bi", "2d", "1/3", "2/3", 0.4223], ["As", "2d", "1/3", "2/3", 0.8467]], "relaxed_in": "r²SCAN", "starting_structure": "a calculated one from the Alexandria database"}, "values": {"unscreened_plasma_energy_of_free_electrons_eV": 3.21, "least_unscreened_plasma_energy_over_polarisations_eV": 0.99, "polarisation_of_plasmon_and_onset": "across c", "lowest_plasmon_eV": 12.92, "interband_onset_eV": null, "reflectance_percent": {"450 nm": 43, "550 nm": 56, "633 nm": 54, "650 nm": 53}, "permittivity_at_633_nm": {"ε1": 2.8, "ε2": 26}, "dip_in_reflectance": {"wavelength_nm": 420, "reflectance_percent": 39}, "interband_ε2": {"0.5 eV": 12, "0.75 eV": 12, "1 eV": 20, "1.25 eV": 22, "1.5 eV": 28, "2 eV": 27, "3 eV": 9.4, "5 eV": 7.5}, "colour_CIELAB": {"L*": 79, "a*": -3, "b*": 12, "C*": 13}, "sunlight_absorbed_by_an_opaque_piece_percent": 48, "daylight_through_a_10_nm_film_percent": 26, "width_of_hyperbolic_range_eV": 0.27, "absorption_of_a_small_sphere_in_water_um2_per_um3": {"400 to 700 nm": 19, "700 to 1350 nm": 4.8}, "mean_interband_ε2_from_800_to_2500_nm": 19}, "ground_state": {"method": "r²SCAN", "program": "dft", "energy_above_hull_meV_per_atom": 76, "magnetic_order": "none"}, "notes_on_the_results": {"notes": ["The free electrons' plasma energy is 3.21 eV (3.9 across c and 1.0 along c). The plasmon is given for light polarised across c, where the crystal conducts best. That polarisation's ε₁ first rises through zero at 0.79 eV, but with an ε₂ of 14 that is too damped to count as a plasmon. The lowest zero that is sharp, or has little loss, is the plasmon at 12.92 eV.", "Up to 8 eV, the mean ε₂ of the transitions between bands has local peaks of 30 at 1.6 eV and 10 at 3.2 eV. For light polarised across c, the ε₂ of the transitions between bands is already over 1 at 0.3 eV, the lowest energy that is looked at, so no onset is given. A clear window, in which it stays under 1 just above the plasmon, is looked for only where the plasmon lies under 5 eV.", "At 633 nm, by axis, ε is −0.07 + 14i across c and 8.5 + 50i along c. Depending on the polarisation, it reflects 48% across c and 65% along c, a contrast of 17 points.", "The absorption of a small sphere of it in water has no strong, clear peak between 0.5 and 5 eV, but rises to 60 μm² per μm³ by 5 eV. The sphere's plasmon needs ε₁ near −3.5 and a small ε₂.", "From 0.3 eV, the lowest energy that is looked at, to 0.57 eV the crystal is hyperbolic: ε₁ is negative for one polarisation and positive for another, and in both larger in size than ε₂. The loss matters least at 0.45 eV, where ε is −45 + 27i across c and 25 + 16i along c. Its upper end is set by the negative ε₁, and just beyond it ε is −19 + 19i across c.", "The remaining notes are on the crystal's structure and ground state.", "Spin–orbit coupling takes the ground state's density of states at the Fermi level from 0.26 to 0.34 per eV per atom."]}, "run_times": {"this_property": ["r²SCAN single point with independent-particle optics (11 atoms, 400 k-points, 186 bands, k·p interpolation between the k-points): 3.5 min on 4 vCPUs (Intel Xeon)."]}}